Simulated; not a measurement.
{"formula": "Ag2VI3O11", "space_group": "Pbca", "property": "an insulator's quasiparticle gap, with spin–orbit coupling", "method": {"name": "G₀W₀ with spin–orbit coupling, starting from the crystal as relaxed in r²SCAN+rVV10", "program": "dft", "run_in": "G₀W₀ with spin–orbit coupling", "as_run": ["G₀W₀ from r²SCAN, by the DFT code, on the structure that r²SCAN+rVV10 relaxed in the DFT code, with the screening's full dependence on frequency and without phonons. Each band edge is then moved as spin–orbit coupling moves it in r²SCAN."], "by_quantity": ["band gap, least direct gap: G₀W₀ from r²SCAN, plus r²SCAN's shift by spin–orbit coupling"], "in_general": "One step of many-body perturbation theory corrects the band edges, usually r²SCAN's. With elements beyond Ni, each then moves as spin–orbit coupling moves it in r²SCAN. Excitons and phonons are left out. On 23 heavy-atom crystals it missed measured gaps by 0.2 eV on average and 0.9 at worst, mostly too wide. Beyond those, CsF's was 0.8 too narrow. Those tests extrapolated the basis, where this calculation takes the DFT code's correction for it, and their errors needn't hold where compact d or f levels form a band edge. The DFT code calculates the quasiparticle levels, and r²SCAN's with and without the coupling. Our own scripts extrapolate the first in k-points, apply the DFT code's correction for the incomplete basis, interpolate them onto the crystal's denser bands, and add the coupling's effect.", "caveats": ["No parameter was fitted to measurement, but r²SCAN is G₀W₀'s usual start here because it came nearest to measured gaps in tests, which may have included this crystal."]}, "notes": ["G₀W₀ from r²SCAN, by the DFT code, on the structure that r²SCAN+rVV10 relaxed in the DFT code, with the screening's full dependence on frequency and without phonons. Each band edge is then moved as spin–orbit coupling moves it in r²SCAN."], "caution": "Some of these results are doubtful; see the notes after them.", "structure": {"cell": {"a": 7.051, "b": 34.616, "c": 7.718}, "sites": [["Ag", "8c", 0.0482, 0.0821, 0.2363], ["Ag", "8c", 0.0458, 0.2387, 0.7816], ["V", "8c", 0.0406, 0.5819, 0.7823], ["I", "8c", 0.19, 0.6831, 0.0537], ["I", "8c", 0.1995, 0.6492, 0.5356], ["I", "8c", 0.2477, 0.0063, 0.0188], ["O", "8c", 0.0177, 0.121, 0.8743], ["O", "8c", 0.051, 0.6887, 0.4674], ["O", "8c", 0.0535, 0.5299, 0.8982], ["O", "8c", 0.0547, 0.038, 0.9518], ["O", "8c", 0.0704, 0.1865, 0.4116], ["O", "8c", 0.0814, 0.6066, 0.9556], ["O", "8c", 0.1834, 0.69, 0.8193], ["O", "8c", 0.2001, 0.6215, 0.3343], ["O", "8c", 0.2154, 0.5314, 0.2254], ["O", "8c", 0.2288, 0.7333, 0.1075], ["O", "8c", 0.2339, 0.0748, 0.6925]], "relaxed_in": "r²SCAN+rVV10", "starting_structure": "a measured one from the Crystallography Open Database"}, "values": {"band_gap_by_G₀W₀_plus_r²SCAN's_shift_by_spin–orbit_coupling_in_eV": 2.58, "least_direct_gap_by_G₀W₀_plus_r²SCAN's_shift_by_spin–orbit_coupling_in_eV": 2.6, "excess_of_the_least_direct_gap_over_the_band_gap_by_G₀W₀_plus_r²SCAN's_shift_by_spin–orbit_coupling_in_eV": 0.02}, "notes_on_the_results": {"notes": ["Band gap in G₀W₀, with spin–orbit coupling: 2.58 eV, indirect, from Γ to a point near k = (0.21, 0.17, 0). At their nearest, the two edges' k-points lie 0.19 Å⁻¹ apart. The least direct gap is 2.60 eV, at Γ. Other k-points, in another valley or along a flat band, lie so near an edge in energy that whether the gap is direct is too close to tell. Taken at face value, the valence band is 0.01 eV lower at the zone-boundary point k = (0, 0.5, 0.5) than at Γ. Here k is in the reciprocal axes of the conventional cell. Without the coupling the band gap is 2.62 eV. The steps and the error that follow are of that gap.", "In r²SCAN without rVV10, G₀W₀'s two edge states lie 0.96 eV apart. With bare exact exchange in place of r²SCAN's exchange and correlation they would lie 13.6 eV apart, so screening takes back 11.0 eV. The quasiparticles' weights Z are 0.73 at the top and 0.70 at the bottom.", "Convergence: 4 k-points, with the screening and the empty bands cut off at 100 eV, give an unconverged 2.65 eV between the final edge states. Extrapolating the mesh, from 2 and 4 points, changes that by +0.02 eV. The DFT code's own correction for the incomplete basis, taken from two further runs on that finer mesh, one without it and one with it and with the program's own choice of bands and screening cutoff, changes those states' separation by −0.04 eV. The numerical error is about ±0.25 eV, mostly from the basis. That error's share from the basis isn't measured for this crystal, but is taken as 40% of the correction, and at least 0.25 eV.", "G₀W₀ more than doubles r²SCAN's gap, so it depends more than usual on that start. In our tests on 14 such crystals (with an extrapolated basis), a start from HSE06 gave 0.1 to 1.3 eV more, with a median of 0.45. The compact d levels of Ag and V converge very slowly with the basis in GW, so where they form a band edge, the gap rests on the DFT code's correction for that basis, and may be off by a few tenths of an eV. But its accuracy isn't established for V, where the error may be larger."], "on_the_method": {"caveats": ["The compact d levels of Ag and V converge very slowly with the basis in GW, so where they form a band edge, the gap rests on the DFT code's correction for that basis, and may be off by a few tenths of an eV. But its accuracy isn't established for V, where the error may be larger.", "The numerical error is about ±0.25 eV, mostly from the basis. That error's share from the basis isn't measured for this crystal, but is taken as 40% of the correction, and at least 0.25 eV.", "G₀W₀ more than doubles r²SCAN's gap, so it depends more than usual on that start. In our tests on 14 such crystals (with an extrapolated basis), a start from HSE06 gave 0.1 to 1.3 eV more, with a median of 0.45."], "uncertainty_of_the_calculation": {"band gap": "0.25 eV"}}}, "run_times": {"this_calculation": ["G₀W₀@r²SCAN quasiparticle energies with their ground state, 2 runs (136 atoms, 4,950 bands, 100 eV screening cutoff): 6.0 min (2 k-points) and 6.8 min (4 k-points) on 60 vCPUs (AMD EPYC).", "G₀W₀@r²SCAN quasiparticle energies without the basis correction, with their ground state (136 atoms, 4 k-points, 4,950 bands, 100 eV screening cutoff): 27 min on 60 vCPUs (Intel Xeon).", "G₀W₀@r²SCAN quasiparticle energies with the basis correction, with their ground state (136 atoms, 4 k-points, 3,124 bands, 101 eV screening cutoff): 20 min on 60 vCPUs (Intel Xeon).", "r²SCAN single point, 2 runs (136 atoms): 2.0 min (24 k-points) and 2.7 min (12 k-points) on 16 vCPUs (Intel Xeon).", "r²SCAN single point with band energies, 3 runs (136 atoms, 18 k-points): from 2.6 min (bands at 1 k-point) to 4.7 min (bands at 41 k-points) on 16 vCPUs (Intel Xeon), summing to 11 min.", "r²SCAN+SOC single point with band energies (136 atoms, 12 k-points, with a search for the band edges over many further k-points): 12 min on 16 vCPUs (Intel Xeon).", "r²SCAN+rVV10 single point with band energies (136 atoms, 18 k-points, bands at 2 k-points): 2.3 min on 16 vCPUs (AMD EPYC).", "Together these used 67 vCPU-hours."]}}